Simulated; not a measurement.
{"formula": "Rb3RuOF5", "space_group": "I4mm", "property": "relaxed structure and formation energy", "method": {"name": "r²SCAN", "program": "dft", "known_error": "On oxides and halides in our tests, it missed measured formation enthalpies by 0.07 eV per atom and volumes by 1% on average. Its competing phases and elements may have used any of our builds. Put on one zero, their energies agreed within 0.13 meV per atom in nine of ten, but about one magnetic run in fifty ended in another state."}, "notes": ["A learned potential took the relaxation's first steps, and DFT finished it. No distortion of lower symmetry was looked for, except any that an order of spins or orbitals brings, so the crystal may be unstable against one.", "The hull is built from a list of measured and predicted phases of these elements, in the same method. Most of those were relaxed by a learned potential and then loosely by DFT, which in a few left the potential's cell as it was.", "In our tests the cohesive energies of 22 transition metals missed by 0.4 eV per atom on average, and a compound carries its elements' errors in proportion.", "A label such as Rb1 counts that element's sites, in the structure's order.", "The formation energy is relative to bcc Rb, hcp Ru, O₂ molecules and F₂ molecules.", "Our list of phases has no other structure of this formula, so none was compared.", "Its gap is called direct or indirect in the zone of the magnetic cell, which is twice as large as the crystal's primitive cell and folds its bands.", "The calculation leaves out spin–orbit coupling, which is strong on Ru, and can change or remove the moments, and with them the order and any gap.", "r²SCAN can choose the wrong magnetic order, or give one to a crystal that really has none."], "caution": "Some of these results are doubtful; see the notes after them.", "values": {"formation_energy_eV_per_atom": -2.463, "energy_above_hull_meV_per_atom": 36, "cohesive_energy_eV_per_atom": 4.04, "band_gap_eV": 1.56, "gap_is_direct": true, "least_direct_gap_eV": 1.56, "density_g_per_cm3": 4.06, "volume_Å3_per_atom": 19.14, "magnetic_order": "antiferromagnetic", "kind_of_order_is_decided_in_this_method": true, "net_moment_μB_per_formula_unit": 0.0, "dimensions_of_bonding": 3, "is_polar": true, "nearest_neighbours_Å": {"Ru–O": 1.77, "Ru–F": 1.99, "Rb–F": 2.6}, "neighbours": {"Rb1": "5 F (4 at 2.60 and 1 at 2.61 Å) and 1 O at 2.67 Å [RbF₅O octahedron]", "Rb2": "10 F (4 at 3.21, 2 at 3.26 and 4 at 3.28 Å) and 2 O at 3.27 Å [distorted RbF₁₀O₂ cuboctahedron]", "Ru": "1 O at 1.77 Å and 5 F (4 at 1.99 and 1 at 2.04 Å) [RuOF₅ octahedron, uneven bonds, angles 87 to 93°]", "O": "1 Ru at 1.77 Å and 5 Rb (1 at 2.67 and 4 at 3.27 Å)", "F1": "1 Ru at 2.04 Å and 5 Rb (1 at 2.61 and 4 at 3.26 Å)", "F2": "1 Ru at 1.99 Å and 5 Rb (1 at 2.60, 2 at 3.21 and 2 at 3.28 Å)"}, "shortest_distances_of_other_pairs_Å": {"Rb–Ru": 3.92, "Rb–Rb": 3.94}, "lowest_mixture_of_other_formulas": [{"formula": "Rb2RuF6", "space_group": "P-3m1", "share_of_atoms": 0.45, "formation_energy_eV_per_atom": -2.604, "structure_is_from": "OQMD"}, {"formula": "RbF", "space_group": "Fm-3m", "share_of_atoms": 0.4, "formation_energy_eV_per_atom": -2.87, "structure_is_from": "the Materials Project"}, {"formula": "RuO2", "space_group": "P4_2/mnm", "share_of_atoms": 0.15, "formation_energy_eV_per_atom": -1.193, "structure_is_from": "the Materials Project"}], "energy_above_that_mixture_meV_per_atom": 36}, "structure": {"cell": {"a": 6.488, "c": 9.094}, "sites": [["Rb", "2a", 0, 0, 0], ["Rb", "4b", 0, 0.5, 0.2459], ["Ru", "2a", 0, 0, 0.4884], ["O", "2a", 0, 0, 0.2936], ["F", "2a", 0, 0, 0.7127], ["F", "8c", 0.2169, 0.2169, 0.5013]], "relaxed_in": "r²SCAN", "before_relaxation": {"source": "a calculated one from the Open Quantum Materials Database", "space_group": "I4mm", "cell": {"a": 6.327, "c": 8.916}, "sites": [["Rb", "2a", 0, 0, 0], ["Rb", "4b", 0, 0.5, 0.2416], ["Ru", "2a", 0, 0, 0.4905], ["O", "2a", 0, 0, 0.2892], ["F", "2a", 0, 0, 0.7185], ["F", "8c", 0.222, 0.222, 0.5046]]}}, "notes_on_the_results": {"notes": ["Without a U, the gap in r²SCAN of a compound with moments on an open d shell can be several times too narrow."]}, "run_times": {"relaxation_and_ground_state": ["The learned potential PET-MAD, first guess at the structure, which DFT may not use (10 atoms): 8 s on 4 vCPUs (AMD EPYC).", "r²SCAN single point, 9 runs: from 4 s (10 atoms, 3×3×3 k-mesh, light settings) to 27 s (10 atoms, 192 k-points, spin-polarised) on 4 vCPUs (Intel Xeon), summing to 2.2 min.", "r²SCAN single point (20 atoms, 96 k-points, spin-polarised): 15 s on 16 vCPUs (Intel Xeon).", "r²SCAN relaxation (10 atoms, 75 k-points, spin-polarised, 6 steps): 29 s on 4 vCPUs (Intel Xeon).", "r²SCAN single point with band energies, 2 runs (20 atoms, 96 k-points, spin-polarised): 27 s (bands at 11 k-points) and 31 s (bands at 42 k-points) on 16 vCPUs (Intel Xeon).", "Together these used 31 vCPU-minutes."]}}